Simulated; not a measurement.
{"material": "amorphous SiO₂/largely crystalline HfO₂ with an oxide layer of 75% B and 25% Hg", "family": "dipole layers between amorphous silica and largely crystalline hafnia", "design": {"dopant": "Hg", "codopant": "B", "share": 75}, "added_cations_1e14_per_cm2": {"B": 5.44, "Hg": 1.81}, "method": "Learned potentials made this structure. NEP89 quenched the two films, and PET-MAD relaxed them, and then, with every mass set to 25 u, melted the middle of the stack at 5000 K, held it at 3200 K for 4.5 ps, cooled it to 1400 K in 9 ps and then to 100 K, and relaxed it. r²SCAN at 500 eV (PAW, Γ point, dipole correction) then relaxed it for up to 12 steps, towards 0.12 eV/Å. Atoms tagged 0 stayed where the potentials put them, and those tagged 2 moved as one body. The undoped stacks' and crystalline oxides' values were calculated beforehand in the DFT code, with the same PAW files. A threshold shift is the vacuum step of a blank, which is the same stack with a layer of HfO₂, less this stack's.", "check_against_measurements": "This method missed its check: for six elements, differences between mean shifts were 0.32 V off, where 0.25 was allowed and predicting no change gives 0.44. That supports a large change's direction, and not its size. The other quantities are unchecked. No measured shift was compared for B. No measured shift was compared for Hg.", "limits": "There is no silicon channel, gate metal or fixed charge, and the layer was put at the interface by hand. The potentials have no explicit long-range electrostatics. PET-MAD's energies favour large dipoles more than r²SCAN's do, so it probably exaggerates differences between layers. The slab's free faces can set its gap. The melt's height is fixed by an assumed volume for each oxide, which the added thickness mostly repeats.", "note": "This is one small glass. Its step scatters from glass to glass by 0.6 to 1.2 V, depending on the layer, so only the mean of many is a prediction. A state's shares are as the DFT code divides it among the atoms, and another division would give other shares.", "zero_of_the_shifts": "The blank only adds HfO₂ to HfO₂, which should shift nothing, yet its vacuum step lies 0.26 ± 0.05 V from that of the stack with no layer, for an unknown cause. So the zero of these shifts is unsure by about that much, and those from the blank were mostly more negative than the measured ones.", "threshold_shift_of_all_cells_V": {"mean": -0.563, "standard_error": 0.1, "cells": 96, "mean_from_the_stack_with_no_layer": -0.303}, "r2SCAN": {"vacuum_step_hafnia_less_silica_eV": -2.219, "slab_gap_eV": 3.375, "highest_filled_state_shares": {"Si": 0.02, "O": 0.8, "Hf": 0.01, "B": 0.0, "Hg": 0.15}, "lowest_empty_state_shares": {"Si": 0.0, "O": 0.38, "Hf": 0.62, "B": 0.0, "Hg": 0.0}, "threshold_shift_V": 0.978, "largest_force_left_eV_per_angstrom": 0.115, "dopants": {"B": {"effective_coordination_number": 2.96, "oxygen_bond_angstrom": 1.372, "share_of_its_oxygens_on_Si": 0.31, "share_of_its_oxygens_on_Hf": 0.56}, "Hg": {"effective_coordination_number": 2.28, "oxygen_bond_angstrom": 2.048, "share_of_its_oxygens_on_Si": 0.6, "share_of_its_oxygens_on_Hf": 0.2}}, "Si_O_Si_bridges": 41, "oxygens_on_one_Si": 14, "O_O_bonds": 0}, "structure_from_the_learned_potentials": {"cell_angstrom": [10.5, 10.5, 29.0], "elements": "Si Si O O O O Si Si O Si Si Si O O Si O O O O O Si Si Si O Si Si O O Si Si O Si O O O O O Si Si O O O O O O O O O O O Si O Si O O O Si O O O Si O O O O O O O O Si Si O O O O O Hf Hf Hf O O O Hf O O O O O Hf O Hf O Hf O O O O Hf O O Hf O Hf Hf Hf O O Hf Hf O Hf O O O O O Hf O O O O O Hf Hf Hf O Hf O Hf O O O O O O Hf O O O O O Hf O Hf B B B O O O O B O Hg O B B Hg O O O O O", "tags": "1110111010001000001010101001111100010000111001100100101001011110011001011121111112121222212121211222122211121122221211122121211222111122222211211111111111111111111", "positions_angstrom": [[9.977, 3.764, 16.336], [8.127, 1.116, 9.31], [1.751, 5.6, 9.585], [2.651, 1.291, 7.307], [1.26, 7.287, 12.18], [7.11, 10.032, 11.98], [2.724, 7.931, 12.021], [8.625, 1.405, 6.198], [6.225, 7.609, 12.494], [2.862, 2.906, 7.238], [1.826, 6.92, 8.591], [10.411, 3.842, 6.148], [3.685, 7.81, 13.374], [6.499, 3.457, 7.471], [7.624, 4.631, 7.515], [4.256, 3.054, 6.316], [7.015, 5.874, 6.691], [8.949, 10.359, 5.775], [2.77, 9.41, 11.318], [7.37, 8.236, 5.65], [6.923, 0.41, 13.311], [3.783, 0.12, 7.345], [2.02, 3.992, 9.764], [3.461, 9.398, 6.314], [7.456, 8.422, 11.843], [7.291, 8.768, 8.856], [8.755, 1.414, 7.841], [0.933, 1.663, 11.821], [0.475, 1.492, 10.271], [7.939, 4.027, 10.43], [3.567, 9.783, 15.605], [4.779, 6.92, 12.508], [2.096, 7.242, 5.445], [6.136, 8.044, 7.966], [7.091, 1.838, 5.712], [3.843, 7.035, 11.149], [9.135, 4.276, 7.061], [0.604, 6.722, 5.932], [6.324, 7.329, 6.502], [3.176, 3.6, 8.696], [3.202, 1.922, 13.156], [8.849, 7.994, 12.498], [7.531, 2.468, 10.006], [7.843, 4.937, 9.079], [9.776, 2.42, 5.566], [7.496, 8.048, 10.263], [1.598, 8.325, 9.323], [1.421, 3.504, 6.731], [3.222, 7.095, 7.767], [7.066, 9.993, 14.66], [3.409, 7.758, 6.289], [8.639, 8.682, 7.897], [6.04, 4.276, 12.849], [4.869, 7.239, 5.781], [1.453, 0.406, 9.595], [10.0, 7.893, 5.667], [8.78, 8.806, 6.248], [0.779, 2.931, 9.522], [7.026, 10.352, 9.104], [9.402, 4.175, 11.102], [1.97, 2.731, 12.454], [4.9, 5.412, 13.005], [2.516, 3.726, 11.282], [5.224, 0.85, 7.12], [3.758, 9.966, 8.806], [8.431, 4.092, 16.626], [6.87, 4.595, 11.504], [0.204, 5.249, 5.311], [0.657, 6.54, 7.549], [2.444, 9.663, 9.754], [5.748, 2.313, 6.599], [9.483, 0.855, 10.197], [1.104, 3.64, 13.479], [6.073, 2.481, 20.068], [7.817, 2.48, 23.683], [8.029, 1.526, 13.606], [3.039, 9.505, 17.735], [5.001, 0.796, 19.559], [4.92, 4.166, 19.469], [8.644, 5.977, 19.405], [9.725, 9.909, 15.482], [2.567, 5.984, 23.677], [3.574, 7.527, 19.904], [10.259, 2.482, 23.626], [0.368, 4.763, 15.408], [7.819, 5.978, 23.678], [2.561, 9.483, 23.681], [10.213, 7.735, 21.669], [8.964, 7.732, 23.256], [2.731, 4.447, 14.963], [6.377, 9.479, 22.156], [1.624, 8.872, 16.296], [8.965, 0.729, 23.258], [5.622, 4.413, 17.672], [7.49, 4.226, 21.866], [2.605, 2.735, 16.55], [9.931, 9.473, 19.567], [3.711, 0.731, 23.256], [4.963, 0.73, 21.671], [7.492, 0.727, 21.87], [9.883, 4.058, 19.646], [4.964, 7.729, 21.669], [3.711, 7.732, 23.253], [3.713, 4.232, 23.258], [8.576, 0.5, 19.675], [1.518, 0.364, 18.009], [6.742, 1.619, 16.266], [1.128, 5.984, 22.15], [10.37, 9.565, 17.293], [0.724, 5.8, 20.068], [6.377, 5.978, 22.155], [7.491, 7.731, 21.868], [4.963, 4.23, 21.673], [10.214, 0.731, 21.67], [3.698, 9.718, 19.775], [10.26, 5.984, 23.623], [8.607, 1.001, 15.526], [4.533, 0.441, 17.633], [0.267, 3.721, 17.815], [2.241, 7.735, 21.862], [2.242, 0.734, 21.865], [6.695, 10.138, 19.829], [6.376, 2.477, 22.156], [5.463, 0.026, 15.817], [1.125, 9.484, 22.151], [8.762, 2.468, 19.752], [1.872, 2.317, 18.295], [10.255, 9.484, 23.625], [1.128, 2.483, 22.153], [2.566, 2.483, 23.682], [8.842, 0.455, 17.693], [4.582, 7.862, 18.156], [1.869, 8.091, 18.982], [6.983, 7.303, 18.274], [5.002, 9.479, 23.624], [8.964, 4.228, 23.253], [5.008, 2.479, 23.63], [5.01, 5.983, 23.629], [7.812, 9.48, 23.689], [2.242, 4.233, 21.866], [3.638, 2.508, 19.239], [6.481, 3.636, 16.076], [10.214, 4.229, 21.668], [10.286, 7.423, 19.411], [4.564, 1.938, 13.129], [1.409, 4.301, 14.638], [3.357, 3.413, 15.638], [6.147, 8.938, 16.793], [6.86, 4.258, 14.225], [5.298, 0.829, 13.631], [3.566, 5.622, 19.722], [7.304, 6.343, 19.195], [9.939, 7.698, 17.542], [10.403, 5.831, 11.654], [1.766, 9.661, 13.982], [5.924, 8.023, 17.744], [2.273, 9.417, 15.174], [10.402, 8.993, 13.374], [0.943, 2.729, 20.052], [5.291, 2.873, 12.497], [6.333, 5.804, 20.011], [4.633, 3.059, 15.386], [10.087, 2.272, 15.733]]}, "structure_after_r2SCAN": {"cell_angstrom": [10.5, 10.5, 29.0], "elements": "Si Si O O O O Si Si O Si Si Si O O Si O O O O O Si Si Si O Si Si O O Si Si O Si O O O O O Si Si O O O O O O O O O O O Si O Si O O O Si O O O Si O O O O O O O O Si Si O O O O O Hf Hf Hf O O O Hf O O O O O Hf O Hf O Hf O O O O Hf O O Hf O Hf Hf Hf O O Hf Hf O Hf O O O O O Hf O O O O O Hf Hf Hf O Hf O Hf O O O O O O Hf O O O O O Hf O Hf B B B O O O O B O Hg O B B Hg O O O O O", "tags": "1110111010001000001010101001111100010000111001100100101001011110011001011121111112121222212121211222122211121122221211122121211222111122222211211111111111111111111", "positions_angstrom": [[9.774, 3.638, 16.448], [8.131, 1.106, 9.303], [1.744, 5.592, 9.576], [2.651, 1.291, 7.307], [1.23, 7.274, 12.163], [6.88, 9.877, 12.1], [2.723, 7.845, 11.991], [8.625, 1.405, 6.198], [6.212, 7.362, 12.443], [2.862, 2.906, 7.238], [1.826, 6.92, 8.591], [10.411, 3.842, 6.148], [3.676, 7.704, 13.346], [6.499, 3.457, 7.471], [7.624, 4.631, 7.515], [4.256, 3.054, 6.316], [7.015, 5.874, 6.691], [8.949, 10.359, 5.775], [2.818, 9.336, 11.32], [7.37, 8.236, 5.65], [6.71, 0.237, 13.443], [3.783, 0.12, 7.345], [2.01, 3.985, 9.763], [3.461, 9.398, 6.314], [7.368, 8.323, 11.864], [7.291, 8.768, 8.856], [8.755, 1.414, 7.841], [0.853, 1.692, 11.851], [0.465, 1.487, 10.287], [7.909, 4.014, 10.433], [3.368, 9.641, 15.746], [4.73, 6.758, 12.484], [2.096, 7.242, 5.445], [6.136, 8.044, 7.966], [7.091, 1.838, 5.712], [3.801, 6.903, 11.124], [9.135, 4.276, 7.061], [0.604, 6.722, 5.932], [6.324, 7.329, 6.502], [3.176, 3.6, 8.696], [3.082, 1.936, 13.221], [8.771, 7.962, 12.536], [7.542, 2.458, 9.993], [7.843, 4.937, 9.079], [9.776, 2.42, 5.566], [7.478, 8.052, 10.27], [1.594, 8.33, 9.316], [1.421, 3.504, 6.731], [3.222, 7.095, 7.767], [6.81, 9.835, 14.805], [3.409, 7.758, 6.289], [8.639, 8.682, 7.897], [5.962, 4.131, 12.875], [4.869, 7.239, 5.781], [1.491, 0.41, 9.675], [10.0, 7.893, 5.667], [8.78, 8.806, 6.248], [0.769, 2.92, 9.523], [7.026, 10.352, 9.104], [9.365, 4.187, 11.115], [1.886, 2.762, 12.485], [4.794, 5.251, 13.002], [2.459, 3.732, 11.304], [5.224, 0.85, 7.12], [3.758, 9.966, 8.806], [8.226, 3.969, 16.725], [6.822, 4.472, 11.55], [0.204, 5.249, 5.311], [0.657, 6.54, 7.549], [2.462, 9.648, 9.77], [5.748, 2.313, 6.599], [9.486, 0.824, 10.185], [1.013, 3.675, 13.51], [5.78, 2.358, 20.238], [7.495, 2.341, 23.843], [7.858, 1.32, 13.725], [2.804, 9.385, 17.869], [4.704, 0.677, 19.711], [4.657, 4.033, 19.603], [8.359, 5.834, 19.554], [9.496, 9.767, 15.608], [2.245, 5.846, 23.837], [3.274, 7.386, 20.042], [9.937, 2.344, 23.786], [0.162, 4.618, 15.503], [7.497, 5.84, 23.838], [2.238, 9.345, 23.84], [9.89, 7.597, 21.829], [8.641, 7.593, 23.416], [2.541, 4.353, 15.147], [6.054, 9.341, 22.316], [1.398, 8.77, 16.416], [8.642, 0.59, 23.418], [5.417, 4.256, 17.827], [7.168, 4.088, 22.026], [2.404, 2.628, 16.726], [9.659, 9.331, 19.736], [3.389, 0.592, 23.416], [4.641, 0.591, 21.831], [7.17, 0.589, 22.03], [9.609, 3.925, 19.785], [4.641, 7.59, 21.829], [3.389, 7.594, 23.413], [3.391, 4.093, 23.417], [8.305, 0.371, 19.802], [1.272, 0.24, 18.145], [6.548, 1.516, 16.378], [0.805, 5.846, 22.31], [10.132, 9.43, 17.415], [0.432, 5.667, 20.228], [6.055, 5.84, 22.315], [7.169, 7.592, 22.028], [4.641, 4.091, 21.833], [9.892, 0.592, 21.83], [3.416, 9.595, 19.919], [9.938, 5.845, 23.783], [8.41, 0.873, 15.647], [4.285, 0.335, 17.776], [0.02, 3.605, 17.951], [1.919, 7.596, 22.022], [1.92, 0.595, 22.024], [6.415, 10.035, 19.953], [6.054, 2.338, 22.316], [5.242, -0.074, 15.961], [0.802, 9.346, 22.31], [8.478, 2.339, 19.889], [1.6, 2.194, 18.437], [9.933, 9.346, 23.785], [0.806, 2.344, 22.312], [2.244, 2.345, 23.842], [8.624, 0.336, 17.834], [4.324, 7.746, 18.321], [1.59, 7.959, 19.111], [6.717, 7.189, 18.45], [4.68, 9.341, 23.783], [8.642, 4.09, 23.413], [4.686, 2.341, 23.79], [4.687, 5.845, 23.789], [7.49, 9.341, 23.848], [1.92, 4.094, 22.026], [3.356, 2.382, 19.4], [6.273, 3.526, 16.182], [9.892, 4.09, 21.827], [10.007, 7.294, 19.548], [4.439, 1.849, 13.19], [1.238, 4.225, 14.744], [3.153, 3.305, 15.81], [5.906, 8.854, 16.988], [6.69, 4.089, 14.309], [5.103, 0.728, 13.749], [3.291, 5.486, 19.872], [7.023, 6.209, 19.352], [9.673, 7.569, 17.683], [10.411, 5.813, 11.628], [1.607, 9.583, 14.103], [5.666, 7.924, 17.921], [2.073, 9.308, 15.305], [10.296, 8.924, 13.437], [0.653, 2.592, 20.201], [5.234, 2.713, 12.533], [6.049, 5.671, 20.17], [4.424, 2.939, 15.54], [9.902, 2.133, 15.875]]}, "run_times": ["melt and quench of 2 cells with the learned potential PET-MAD, 64 runs (163 atoms): 2,008 to 6,392 s each on 4 vCPUs (AMD EPYC, Intel Xeon).", "r²SCAN relaxation, 120 runs (163 atoms): 135 to 1,587 s each on 16 vCPUs (AMD EPYC, Intel Xeon).", "HSE06 single point, 3 runs (163 atoms): 745 to 1,022 s each on 16 vCPUs (Intel Xeon)."]}